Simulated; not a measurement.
{"material": "amorphous Al₅₁Y₂₆Hf₁₈Ti₅ oxide", "family": "amorphous high-κ oxides", "design": {"base": "Al", "second": "Y", "second_percent": 26, "third": "Hf", "third_percent": 18, "fourth": "Ti", "fourth_percent": 5, "nitrogen": 0}, "nominal_atomic_percent": {"Al": 19.5, "Hf": 6.88, "O": 61.76, "Ti": 1.91, "Y": 9.94}, "method": "One cell of this glass, which learned potentials quenched from the melt and DFT then relaxed. One cell's values scatter about the glass's. Springs kept the hot anions from pairing. So fast a quench leaves more disorder than a real glass has, and the composition may really crystallise or unmix. VASP then calculated the cells in r²SCAN+rVV10 at one k-point, without spin. A cell counts as relaxed if no force is over 0.15 eV/Å. A learned potential proposes how the ions follow a strain or a field, and directions in which it slides are pinned. That can leave one cell's modulus a fifth too high. The moduli are Voigt's averages, an upper bound. Neighbours are counted within 1.32 times the cation's usual distance to its three nearest anions, and their means are over the cations. The mean bond length averages each kind of bond's median. The formation energy is from the elements' crystals and molecules, whose runs had their own cutoff and k-meshes, with no correction. The electrons' responses are plain r²SCAN's. The spectrum is of independent electrons on a finer mesh, with the empty bands raised by HSE06's shift. Tauc's line is fitted where α is 30,000 to 200,000 per cm, and no gap is given where it ends well below the cells' lowest transitions. The index is at 633 nm, from ε∞ in a finite field, with that spectrum's dispersion.", "check_against_measurements": {"summary": "Against measurements on dense films and bulk glasses of oxides and oxynitrides, this method's mean error, and its root-mean-square error in a change, were: density 1% low and 5% (45 cases); Young's modulus 18% low and 21% (29 cases); index 1% high and 3% (34 cases); dielectric constant κ 3% low and 37% (76 cases); Tauc gap 13% low and 23% (31 cases, and 1 with no value). Over amorphous materials of all sorts, they were 1% high and 2% for 50 bond lengths, and 1% high and 13% for 53 coordination numbers. No formation energy or thermal conductivity was compared.", "properties": {"density": {"bar": "met", "least_change_taken_as_resolved": "12%"}, "Young's modulus": {"bar": "missed, with an error in a change of 21% (23% among films), against a bar of 11% and 64% for predicting no change", "least_change_taken_as_resolved": "26%"}, "refractive index": {"bar": "missed, with an error in a change of 4.1% among films, against a bar of 3.5% and 19% for predicting no change", "least_change_taken_as_resolved": "7%"}, "dielectric constant κ": {"bar": "missed, with an error in a change of 37% (45% among films), against a bar of 15% and 90% for predicting no change", "least_change_taken_as_resolved": "57%"}, "Tauc gap": {"bar": "missed, with an error in a change of 23%, against a bar of 9% and 39% for predicting no change", "least_change_taken_as_resolved": "26%"}, "mean bond length": {"bar": "missed, with an error in a change of 2.7% among films, against a bar of 2% and 22% for predicting no change", "least_change_taken_as_resolved": "4%"}, "mean coordination number": {"bar": "missed, with an error in a change of 13% (15% among films), against a bar of 10% and 69% for predicting no change", "least_change_taken_as_resolved": "17%"}}}, "atoms_in_the_cell": {"Al": 20, "Hf": 7, "O": 63, "Ti": 2, "Y": 10}, "density_g_per_cm3": 5.315, "youngs_modulus_gpa": 157.355, "mean_coordination": 5.692, "mean_bond_length_angstrom": 2.056, "formation_energy_ev_per_atom": -3.521, "static_dielectric_constant": 17.278, "refractive_index": 1.91, "tauc_gap_ev": 4.461, "bulk_modulus_gpa": 133.812, "shear_modulus_gpa": 60.335, "electronic_dielectric_constant": 3.56, "hse06_gap_between_levels_at_gamma_ev": 4.712, "failures": [], "structure_from_the_learned_potential": {"cubic_cell_side_angstrom": 10.586, "positions_angstrom": {"Al": [[8.162, 7.506, 3.543], [8.705, 6.105, 8.35], [7.299, 1.515, 3.971], [7.394, 4.281, 4.134], [9.256, 2.839, 0.945], [1.622, 10.385, 7.624], [5.724, 6.381, 4.773], [2.624, 6.345, 4.805], [3.977, 1.569, 2.956], [1.743, 6.935, 7.963], [6.306, 2.915, 1.397], [4.435, 9.864, 7.27], [4.836, 0.826, 10.574], [6.888, 9.752, 8.86], [4.156, 7.193, 2.236], [9.914, 4.966, 2.553], [1.609, 3.607, 5.43], [4.737, 3.171, 5.102], [9.643, 2.768, 5.069], [7.925, 8.109, 6.372]], "Hf": [[2.409, 9.47, 4.415], [10.094, 2.663, 8.031], [10.103, 8.76, 9.061], [5.384, 6.821, 8.259], [5.65, 9.673, 3.999], [2.148, 3.989, 2.324], [3.96, 5.118, 10.575]], "O": [[7.035, 5.88, 9.119], [7.643, 2.25, 0.435], [5.095, 2.219, 9.564], [9.264, 9.072, 7.191], [4.992, 1.738, 1.522], [1.496, 2.758, 8.389], [7.157, 3.028, 2.899], [4.782, 7.002, 0.234], [5.986, 0.084, 7.622], [2.448, 3.73, 0.271], [6.901, 0.173, 2.849], [5.767, 4.56, 4.79], [4.256, 8.515, 8.411], [0.078, 3.943, 6.314], [0.004, 6.616, 8.033], [8.826, 4.712, 1.122], [8.366, 6.379, 6.616], [1.633, 4.96, 4.226], [1.606, 8.688, 8.23], [4.167, 9.396, 5.583], [4.636, 4.829, 8.698], [10.0, 1.046, 1.258], [7.952, 1.976, 8.145], [2.148, 6.236, 6.462], [5.591, 2.737, 6.843], [3.756, 10.441, 3.28], [3.225, 0.498, 7.653], [6.687, 8.034, 4.911], [0.866, 2.35, 4.45], [0.786, 5.645, 1.597], [7.123, 6.022, 3.415], [9.159, 6.989, 9.932], [8.473, 9.768, 9.63], [3.636, 3.218, 3.505], [5.229, 6.463, 6.454], [9.798, 1.546, 6.404], [0.383, 0.338, 8.753], [2.108, 1.75, 2.119], [0.036, 3.305, 2.186], [2.342, 6.291, 9.516], [7.366, 0.184, 5.357], [9.217, 1.4, 3.802], [9.094, 8.227, 4.882], [1.346, 10.19, 5.911], [0.693, 10.112, 3.344], [9.1, 4.4, 8.556], [6.071, 10.168, 10.386], [9.732, 6.564, 3.279], [4.127, 6.77, 4.056], [5.348, 1.603, 4.372], [0.669, 8.787, 0.164], [1.525, 7.667, 4.349], [5.481, 8.338, 2.568], [10.304, 2.95, 10.134], [3.209, 3.393, 6.016], [7.742, 2.794, 5.332], [6.884, 8.241, 7.9], [8.32, 8.255, 1.92], [2.717, 8.159, 1.919], [3.515, 5.482, 1.949], [9.233, 4.353, 4.17], [5.883, 4.434, 0.607], [3.209, 0.19, 10.46]], "Ti": [[6.964, 1.537, 6.712], [0.382, 1.351, 2.876]], "Y": [[0.537, 7.912, 2.156], [3.633, 2.721, 8.034], [6.731, 3.614, 9.075], [0.302, 5.159, 10.085], [1.392, 1.496, 10.451], [2.935, 8.611, 10.322], [9.749, 10.261, 5.337], [10.294, 6.183, 5.513], [8.029, 10.355, 1.082], [7.377, 6.415, 0.741]]}}, "structure_relaxed_by_dft": {"cubic_cell_side_angstrom": 10.572, "positions_angstrom": {"Al": [[8.15, 7.502, 3.531], [8.699, 6.085, 8.347], [7.288, 1.516, 3.964], [7.388, 4.281, 4.134], [9.242, 2.831, 0.946], [1.615, 10.376, 7.6], [5.714, 6.379, 4.761], [2.615, 6.327, 4.802], [3.955, 1.567, 2.939], [1.748, 6.932, 7.955], [6.295, 2.912, 1.399], [4.421, 9.853, 7.259], [4.833, 0.826, 10.557], [6.885, 9.742, 8.85], [4.155, 7.182, 2.229], [9.9, 4.958, 2.537], [1.601, 3.597, 5.432], [4.734, 3.161, 5.088], [9.628, 2.763, 5.06], [7.914, 8.096, 6.366]], "Hf": [[2.406, 9.438, 4.388], [10.086, 2.631, 8.023], [10.083, 8.725, 9.05], [5.374, 6.809, 8.25], [5.645, 9.673, 3.999], [2.145, 3.987, 2.326], [3.949, 5.112, 10.563]], "O": [[7.029, 5.871, 9.107], [7.63, 2.237, 0.442], [5.095, 2.22, 9.551], [9.263, 9.057, 7.18], [4.982, 1.738, 1.515], [1.497, 2.833, 8.393], [7.134, 3.029, 2.904], [4.782, 6.993, 0.251], [5.976, 0.075, 7.612], [2.438, 3.724, 0.274], [6.896, 0.176, 2.842], [5.768, 4.557, 4.805], [4.239, 8.499, 8.398], [0.06, 3.927, 6.299], [0.01, 6.603, 8.039], [8.804, 4.691, 1.118], [8.357, 6.368, 6.615], [1.622, 4.943, 4.22], [1.588, 8.687, 8.222], [4.154, 9.386, 5.572], [4.64, 4.819, 8.687], [9.987, 1.05, 1.262], [7.943, 1.96, 8.146], [2.136, 6.211, 6.458], [5.594, 2.723, 6.825], [3.753, 10.425, 3.268], [3.214, 0.507, 7.639], [6.677, 8.027, 4.908], [0.862, 2.333, 4.455], [0.784, 5.636, 1.583], [7.109, 6.017, 3.415], [9.135, 6.999, 9.916], [8.472, 9.775, 9.609], [3.642, 3.22, 3.503], [5.217, 6.473, 6.439], [9.769, 1.533, 6.388], [0.385, 0.403, 8.707], [2.12, 1.744, 2.132], [0.046, 3.299, 2.182], [2.358, 6.293, 9.508], [7.353, 0.176, 5.342], [9.202, 1.404, 3.79], [9.081, 8.21, 4.873], [1.347, 10.157, 5.891], [0.688, 10.091, 3.328], [9.092, 4.381, 8.553], [6.061, 10.149, 10.372], [9.71, 6.551, 3.266], [4.112, 6.756, 4.049], [5.34, 1.59, 4.363], [0.668, 8.835, 0.166], [1.502, 7.641, 4.355], [5.481, 8.319, 2.573], [10.285, 2.924, 10.123], [3.206, 3.382, 6.0], [7.734, 2.791, 5.326], [6.884, 8.226, 7.9], [8.32, 8.257, 1.913], [2.705, 8.152, 1.938], [3.504, 5.478, 1.949], [9.224, 4.342, 4.153], [5.873, 4.43, 0.612], [3.208, 0.194, 10.437]], "Ti": [[6.966, 1.523, 6.707], [0.382, 1.343, 2.874]], "Y": [[0.513, 7.911, 2.144], [3.631, 2.734, 8.022], [6.735, 3.609, 9.063], [0.347, 5.103, 10.052], [1.394, 1.485, 10.445], [2.93, 8.609, 10.325], [9.741, 10.238, 5.315], [10.282, 6.175, 5.503], [8.027, 10.354, 1.076], [7.349, 6.411, 0.748]]}}, "run_times": ["melt and quench on the learned potential PET-MAD-S 1.6 (with VASP's single points, to correct its pressure), 6 runs (102 atoms): 3,004 to 5,283 s each on 4 vCPUs (AMD EPYC, Intel Xeon).", "r²SCAN+rVV10 relaxation in VASP, 6 runs (102 atoms): 308 to 689 s each on 16 vCPUs (AMD EPYC, Intel Xeon).", "r²SCAN response to a field in VASP, 4 runs (102 atoms): 1,110 to 2,008 s each on 16 vCPUs (AMD EPYC, Intel Xeon).", "r²SCAN+rVV10 force constants in VASP, 4 runs (102 atoms): 494 to 1,177 s each on 16 vCPUs (AMD EPYC, Intel Xeon).", "r²SCAN+rVV10 elastic constants in VASP, 6 runs (102 atoms): 743 to 1,965 s each on 16 vCPUs (AMD EPYC).", "HSE06 levels in VASP, 4 runs (102 atoms): 159 to 418 s each on 16 vCPUs (AMD EPYC).", "r²SCAN optical spectrum in VASP, 4 runs (102 atoms): 395 to 678 s each on 16 vCPUs (AMD EPYC, Intel Xeon)."]}